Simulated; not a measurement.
{"subject": "ZnSe with Al on 6.25% of the Zn sites (1.4×10²¹ cm⁻³)", "series": ["Dopants on 6.25% of the Zn sites of ZnSe (1.4×10²¹ cm⁻³)", "Al on Zn in ZnSe"], "host": {"name": "ZnSe", "space_group": "F-43m", "conventional_vectors_ang": {"a": [5.667, 0.0, 0.0], "b": [0.0, 5.667, 0.0], "c": [0.0, 0.0, 5.667]}, "about": "Its lattice was relaxed beforehand in our DFT code, with r²SCAN.", "conduction_edge_at": "Γ", "valence_edge_at": "Γ"}, "cell": {"about": "One neutral dopant in a periodic cell with the undoped lattice, so the dopants form an ordered array, all of them substitutional, with no pairs, clusters or compensating defects. It doesn't show whether so much can be dissolved, or how much of it would be active in a real sample. In particular, one neutral dopant can't form a negative DX centre by taking another's electron.", "formula": "Zn15Se16Al", "nearest_dopants_apart_ang": 9.8, "vectors_ang": [[-5.667, 5.667, 5.667], [5.667, -5.667, 5.667], [5.667, 5.667, -5.667]]}, "structure": {"method": "r²SCAN in VASP 6.6.1 (our patched build), on a k-mesh of 3×3×3, through Γ, with our own optimiser. PBEsol first relaxed 6 starts with no symmetry in a cell of 64 atoms: the dopant on its site, with its neighbours moved out or in, with a bond broken in either of two ways, and shaken. r²SCAN then relaxed the lowest few there, each with the symmetry that it nearly had, and the best once more with no symmetry and a bond stretched. The lowest, and up to three others that might be lower at this concentration, were then relaxed in this cell. A form with less symmetry is taken only if it's lower by about 0.03 eV. In r²SCAN, a dopant whose valence differs from the replaced atom's began with a moment, and unless one is given lost it, or was lower without it. A hybrid's own relaxation, which wasn't run, might trap a carrier that this leaves free.", "site": "Zn site, beside 4 Se", "point_group": "-43m", "keeps_the_site's_symmetry": true, "dopant's_move_ang": 0.0, "bonds_ang": ["Se 2.419", "Se 2.419", "Se 2.419", "Se 2.419"], "the_replaced_atom's_bonds_ang": ["Se 2.454", "Se 2.454", "Se 2.454", "Se 2.454"], "atoms_near_the_dopant_ang": ["Al 0.000 0.000 0.000", "Se 1.396 -1.396 -1.396", "Se -1.396 1.396 -1.396", "Se -1.396 -1.396 1.396", "Se 1.396 1.396 1.396", "Zn 0.031 -2.847 2.847", "Zn 0.031 2.847 -2.847", "Zn -2.847 0.031 2.847", "Zn 2.847 2.847 -0.031", "Zn 2.847 -0.031 2.847", "Zn -2.847 2.847 0.031", "Zn -0.031 2.847 2.847", "Zn -0.031 -2.847 -2.847", "Zn 2.847 0.031 -2.847", "Zn 2.847 -2.847 0.031", "Zn -2.847 -0.031 -2.847", "Zn -2.847 -2.847 -0.031"]}, "lattice_strain": {"method": "r²SCAN in VASP 6.6.1 (our patched build): the doped cell's stress, less the undoped cell's and corrected for the plane waves' cutoff and the forces left on its atoms, over the host's stiffness. This is the strain that would free the cell, to first order, averaged over the dopant's orientations. It includes the free carriers' own effect. The bands below are at the undoped lattice, and the gap's further change is the undoped host's under this strain, in r²SCAN.", "known_error": "Against measured lattices, for 17 dopants in Si, Ge, diamond, GaAs, GaSb and two oxides, the median error in the strain over the dopants' density was 0.25 Å³, or 9%, with every sign right, which passed our check. In those oxides, Nb's in SrTiO₃ was 1% too large, and Sn's in In₂O₃ 37% too small. It has no layered host. ", "mean_linear_strain_percent": 0.517, "linear_strain_over_the_dopants'_density_ang3": 3.76, "gap's_further_change_eV": -0.067}, "bands": {"method": "Each method is a self-consistent run in VASP 6.6.1 (our patched build) on the structure above, with a Gaussian smearing of 0.08 eV and no spin–orbit coupling. Our own script unfolds its orbitals by projecting them on the host's Bloch states. A doped cell's band edge is where most of the weight of the host's edge state has gone, so the dopant's own states may lie in the gap beyond it. Where the dopant splits degenerate states, an edge or valley is the mean of those that fold onto one k-point of the cell. Changes are from the same cell with no dopant, and an edge's own shift is against the mean potential at the cores of the host's atoms beyond the dopant's neighbours. A share on an atom is that of the weight within all the atoms' spheres. Carriers count as free where over half of their orbital (or 35%, if that gives a whole number of them) lies on the host's few states nearest the edge, or nearly all on its nearest dozen, and the edge itself holds some. Two filled orbitals that share one such state evenly count as one. The plane waves reach 430 eV, with the PAW files Al_GW, Se_GW and Zn_GW. The undoped host's Fermi surface for that many carriers comes from fine k-meshes of its primitive cell, in the same method, at 0 K, and gives the rigid bands' values. The unfolded band's shift and slope at 4 pairs of k-points then give the values with the dopant, and those with the same carriers in a uniform background in its place. Those points lie away from the array's Bragg planes, on HSE06's surface for the nearest of 0.5, 1, 2 or 3 carriers in the cell. An ordered array also slows an orbital just by mixing in the host's states that it folds nearby, as a random alloy wouldn't. So the slope is divided by that which the same mixture of up to 14 of the nearest would have in the rigid bands. The Fermi level and the edges keep the array's repulsion between those states, except among nearly level ones, whose mean is taken. The optical mass is ne²/ε₀ωp², with ωp unscreened, so a measured plasma edge lies lower by about √ε∞. It has no enhancement by phonons. None of these functionals has the carriers' dynamical screening, which narrows a real doped crystal's gap, and only the hybrid has part of their exchange. The absorption edge is the lowest vertical transition that the carriers don't block, whether or not it's allowed, with no excitons or band tails. The band that holds no carriers is taken to shift as its edge does. The array folds host states near the conduction edge onto each other, and the dopant's self-consistent potential mixes them. The scattering potential is the root-mean-square matrix element between those that first become nearly level, about 1.25 eV from the edge and 1.11 Å⁻¹ apart, times the cell's volume. Where a second band is nearly level at the same wavevector, the mean includes the element with it too, which may be zero by symmetry. In the Born approximation the rate of scattering between them goes as its square. It isn't a mobility, and says nothing of scattering between other states. It's left out where the dopant mixes them strongly with further levels.", "known_error": "The masses missed our check against measured plasma energies: for 10 pairs of host and dopant, HSE06's median error was 32%, and the meta-GGAs' 19 to 34%. In HSE06, Mo in In₂O₃ got no mass, and counts as a miss. P in Ge was within 1%, Sn in In₂O₃ about 10% too light, C in GaAs 45% too heavy, and Nb in SrTiO₃ 65% too light. Two labs' masses for Al in ZnO themselves differ by a factor of 1.8. The rise of the absorption edge, or of the Fermi level over the valence edge, missed our check: for 10 donors in oxides and GaN, HSE06's was always above the measured one, by a median of 0.24 eV, or 82%, and the meta-GGAs' by 0.23 to 0.29 eV. It had the right order in 39 of the 41 pairs of one lab's samples that differ by over 0.05 eV. The gap's narrowing by carriers missed our check: for Si in β-Ga₂O₃ and Zn in GaAs, HSE06 gave only about 12% of that inferred from measurements, and the meta-GGAs about 5%. In our tests on F in ZnO and Al in Si, a cutoff of 620 eV with finer grids moved the meta-GGAs' change of gap, Fermi level and mass by at most 1%. For Al in 54 atoms of Si, a finer k-mesh moved HSE06's by 3%, 1% and under 1%. The array's shape matters. For 147 dopants in two shapes of cell, scaled to one concentration, r²SCAN's change of gap differed by a median of 0.012 eV (28% of it), and for one in ten by over 0.04 eV, or more than its own size. Between two shapes of cell, for 120 donors and acceptors in r²SCAN, the dopant's effect on the Fermi level differed by a median of 0.006 eV (2% of its depth), and for one in ten by over 0.04 eV (9%). Its effect on the mass differed by under 4% of the mass for nine in ten. ", "HSE06, a screened hybrid": {"k_mesh": "2×2×2, shifted off Γ", "spin": "It was run without spin.", "outcome": "Each dopant gives 1 free electron to the host's conduction band, or 1.4×10²¹ cm⁻³.", "undoped_gap_eV": 2.377, "gap_change_eV": -0.083, "conduction_edge": {"shift_eV": -0.21, "weight_kept_percent": 99, "on_the_dopant_percent": 3.5}, "valence_edge": {"shift_eV": -0.127, "weight_kept_percent": 96, "on_the_dopant_percent": 0.3}, "free_electrons": {"with_the_dopant": {"fermi_level_above_the_conduction_edge_eV": 1.433, "fermi_level_above_the_valence_edge_eV": 3.727, "absorption_edge's_rise_eV": 1.478, "optical_mass_in_electron_masses": 0.392, "unscreened_plasma_energy_eV": 2.2}, "undoped_in_a_uniform_background": {"gap_change_eV": -0.135, "fermi_level_above_the_conduction_edge_eV": 1.482, "absorption_edge's_rise_eV": 1.475, "optical_mass_in_electron_masses": 0.387, "unscreened_plasma_energy_eV": 2.21}, "undoped_with_rigid_bands": {"fermi_level_above_the_conduction_edge_eV": 1.405, "absorption_edge's_rise_eV": 1.533, "optical_mass_in_electron_masses": 0.395, "unscreened_plasma_energy_eV": 2.19, "states_at_the_fermi_level_per_eV_cm3": 5.7e+21}}, "band_at_the_fermi_surface": {"slope_over_the_undoped_band's": 1.01, "at_each_pair_of_k_points": [0.99, 1.0, 1.01, 1.02], "with_only_the_seven_nearest_put_down_to_the_array": 1.0, "with_the_array's_own_slowing": 0.98, "weight_kept_percent": 95, "on_the_dopant_percent": 6.5, "mostly_in_its_shell": "s", "on_the_replaced_atom_when_undoped_percent": 3.5}, "scattering_potential_for_electrons_eV_ang3": 18.0}, "r²SCAN, a meta-GGA": {"k_mesh": "6×6×6, shifted off Γ", "spin": "It was run without spin.", "outcome": "Each dopant gives 1 free electron to the host's conduction band, or 1.4×10²¹ cm⁻³.", "undoped_gap_eV": 1.85, "gap_change_eV": 0.019, "conduction_edge": {"shift_eV": -0.107, "weight_kept_percent": 100, "on_the_dopant_percent": 3.2}, "valence_edge": {"shift_eV": -0.126, "weight_kept_percent": 95, "on_the_dopant_percent": 0.2}, "free_electrons": {"with_the_dopant": {"fermi_level_above_the_conduction_edge_eV": 1.323, "fermi_level_above_the_valence_edge_eV": 3.192, "absorption_edge's_rise_eV": 1.466, "optical_mass_in_electron_masses": 0.411, "unscreened_plasma_energy_eV": 2.15}, "undoped_in_a_uniform_background": {"gap_change_eV": -0.029, "fermi_level_above_the_conduction_edge_eV": 1.354, "absorption_edge's_rise_eV": 1.448, "optical_mass_in_electron_masses": 0.406, "unscreened_plasma_energy_eV": 2.16}, "undoped_with_rigid_bands": {"fermi_level_above_the_conduction_edge_eV": 1.35, "absorption_edge's_rise_eV": 1.474, "optical_mass_in_electron_masses": 0.408, "unscreened_plasma_energy_eV": 2.16, "states_at_the_fermi_level_per_eV_cm3": 6e+21}, "rigid_bands'_change_with_spin_orbit_coupling": {"fermi_level's_depth_eV": 0.0, "optical_mass_percent": 0}}, "band_at_the_fermi_surface": {"slope_over_the_undoped_band's": 0.99, "at_each_pair_of_k_points": [0.99, 0.99, 0.99, 0.99], "with_only_the_seven_nearest_put_down_to_the_array": 0.99, "with_the_array's_own_slowing": 0.98, "weight_kept_percent": 97, "on_the_dopant_percent": 5.1, "mostly_in_its_shell": "s", "on_the_replaced_atom_when_undoped_percent": 3.6}, "scattering_potential_for_electrons_eV_ang3": 8.0}, "TASK, a meta-GGA made for band gaps": {"k_mesh": "6×6×6, shifted off Γ", "spin": "It was run without spin.", "outcome": "Each dopant gives 1 free electron to the host's conduction band, or 1.4×10²¹ cm⁻³.", "undoped_gap_eV": 2.808, "gap_change_eV": 0.0, "conduction_edge": {"shift_eV": -0.133, "weight_kept_percent": 100, "on_the_dopant_percent": 2.8}, "valence_edge": {"shift_eV": -0.133, "weight_kept_percent": 95, "on_the_dopant_percent": 0.2}, "free_electrons": {"with_the_dopant": {"fermi_level_above_the_conduction_edge_eV": 1.192, "fermi_level_above_the_valence_edge_eV": 4.0, "absorption_edge's_rise_eV": 1.319, "optical_mass_in_electron_masses": 0.431, "unscreened_plasma_energy_eV": 2.1}, "undoped_in_a_uniform_background": {"gap_change_eV": -0.075, "fermi_level_above_the_conduction_edge_eV": 1.226, "absorption_edge's_rise_eV": 1.278, "optical_mass_in_electron_masses": 0.425, "unscreened_plasma_energy_eV": 2.11}, "undoped_with_rigid_bands": {"fermi_level_above_the_conduction_edge_eV": 1.207, "absorption_edge's_rise_eV": 1.334, "optical_mass_in_electron_masses": 0.429, "unscreened_plasma_energy_eV": 2.1, "states_at_the_fermi_level_per_eV_cm3": 6.3e+21}}, "band_at_the_fermi_surface": {"slope_over_the_undoped_band's": 1.0, "at_each_pair_of_k_points": [1.0, 1.0, 1.0, 1.0], "with_only_the_seven_nearest_put_down_to_the_array": 0.99, "with_the_array's_own_slowing": 0.98, "weight_kept_percent": 98, "on_the_dopant_percent": 3.7, "mostly_in_its_shell": "s", "on_the_replaced_atom_when_undoped_percent": 3.5}, "scattering_potential_for_electrons_eV_ang3": 8.0}, "LAK, a meta-GGA made for gaps and bonding": {"k_mesh": "6×6×6, shifted off Γ", "spin": "It was run without spin.", "outcome": "Each dopant gives 1 free electron to the host's conduction band, or 1.4×10²¹ cm⁻³.", "undoped_gap_eV": 2.324, "gap_change_eV": 0.023, "conduction_edge": {"shift_eV": -0.1, "weight_kept_percent": 99, "on_the_dopant_percent": 3.5}, "valence_edge": {"shift_eV": -0.123, "weight_kept_percent": 95, "on_the_dopant_percent": 0.3}, "free_electrons": {"with_the_dopant": {"fermi_level_above_the_conduction_edge_eV": 1.201, "fermi_level_above_the_valence_edge_eV": 3.547, "absorption_edge's_rise_eV": 1.343, "optical_mass_in_electron_masses": 0.416, "unscreened_plasma_energy_eV": 2.13}, "undoped_in_a_uniform_background": {"gap_change_eV": -0.012, "fermi_level_above_the_conduction_edge_eV": 1.235, "absorption_edge's_rise_eV": 1.343, "optical_mass_in_electron_masses": 0.411, "unscreened_plasma_energy_eV": 2.15}, "undoped_with_rigid_bands": {"fermi_level_above_the_conduction_edge_eV": 1.238, "absorption_edge's_rise_eV": 1.358, "optical_mass_in_electron_masses": 0.411, "unscreened_plasma_energy_eV": 2.15, "states_at_the_fermi_level_per_eV_cm3": 6.2e+21}}, "band_at_the_fermi_surface": {"slope_over_the_undoped_band's": 0.99, "at_each_pair_of_k_points": [0.99, 0.99, 0.98, 0.99], "with_only_the_seven_nearest_put_down_to_the_array": 0.98, "with_the_array's_own_slowing": 0.96, "weight_kept_percent": 96, "on_the_dopant_percent": 6.0, "mostly_in_its_shell": "s", "on_the_replaced_atom_when_undoped_percent": 3.6}, "scattering_potential_for_electrons_eV_ang3": 13.0}, "agreement": "The methods agree on the number of free carriers. At the undoped lattice the gap narrows in HSE06, and widens in r²SCAN and LAK, and changes by no more than 0.01 eV in TASK. Against the rigid bands', the optical mass changes by no more than 8% in HSE06, r²SCAN, TASK and LAK."}, "run_times": ["PBEsol relaxation of a doped cell in VASP, 6 runs (64 atoms): 509 to 1,011 s each on 8 vCPUs (AMD EPYC, Intel Xeon).", "r²SCAN relaxation of a doped cell in VASP, 2 runs (64 atoms): 1,395 to 6,563 s each on 32 vCPUs (AMD EPYC).", "r²SCAN relaxation of a doped cell in VASP (32 atoms): 599 s on 8 vCPUs (AMD EPYC).", "r²SCAN bands of the doped cell in VASP (32 atoms): 785 s on 16 vCPUs (AMD EPYC).", "r²SCAN stress of the doped cell in VASP (32 atoms): 1,014 s on 16 vCPUs (AMD EPYC).", "r²SCAN stress of the undoped cell in VASP (32 atoms): 493 s on 16 vCPUs (AMD EPYC).", "r²SCAN bands of the undoped cell in VASP (32 atoms): 523 s on 16 vCPUs (AMD EPYC).", "r²SCAN bands of the undoped cell with carriers in a uniform background in VASP (32 atoms): 524 s on 16 vCPUs (AMD EPYC).", "TASK bands of the doped cell in VASP (32 atoms): 892 s on 16 vCPUs (AMD EPYC).", "TASK bands of the undoped cell in VASP (32 atoms): 653 s on 16 vCPUs (AMD EPYC).", "TASK bands of the undoped cell with carriers in a uniform background in VASP (32 atoms): 397 s on 16 vCPUs (AMD EPYC).", "LAK bands of the doped cell in VASP (32 atoms): 686 s on 16 vCPUs (AMD EPYC).", "LAK bands of the undoped cell in VASP (32 atoms): 620 s on 16 vCPUs (AMD EPYC).", "LAK bands of the undoped cell with carriers in a uniform background in VASP (32 atoms): 650 s on 16 vCPUs (AMD EPYC).", "HSE06 bands of the doped cell in VASP (32 atoms): 2,033 s on 32 vCPUs (AMD EPYC).", "HSE06 bands of the undoped cell in VASP (32 atoms): 1,000 s on 32 vCPUs (AMD EPYC).", "HSE06 bands of the undoped cell with carriers in a uniform background in VASP (32 atoms): 1,131 s on 32 vCPUs (AMD EPYC)."]}